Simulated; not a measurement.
{"property": "core-level binding energies and their shifts (XPS)", "surface": "bare amorphous InGaZnO₄", "species": "SiH(NMe2)3 (tris(dimethylamino)silane), adsorbed whole. Its Si is bonded to 1 O of the surface; 2 of its N are each bonded to 1 Ga of the surface. Within the slab 1 Ga–O bond opened and 1 Zn–O bond formed.", "structure_from": "r²SCAN+rVV10 in our DFT code relaxed it, after a search with a learned potential. It's the lowest structure found in which the adsorbate stays whole, but the search also met a lower product of a reaction. In that functional it lies at -2.84 eV from the clean slab and the free adsorbate.", "series": ["Core levels after adsorption of the dimethylaminosilanes on bare amorphous InGaZnO₄, changing the number of amino groups"], "slab": "The slab was cut from a glass that the learned potential PET-MAD-S 1.6 quenched from the melt, and that r²SCAN+rVV10 relaxed to zero stress. Its lower part is held, and carries three split water molecules. That potential placed the water, and annealed the slab, and r²SCAN+rVV10 then chose among several forms. Here its cell has 51 O, 12 Zn, 12 In, 12 Ga, 25 H, Si, 6 C and 3 N in all, on 1.16 nm², which makes 0.86 of the added species per nm². This is one patch of 1.2 nm² of one glass, whose sites differ from each other and from other patches'.", "definition": "A binding energy is the energy that takes one electron out of that atom's core shell, with the other electrons relaxed and the nuclei held, as in the main line of an X-ray photoelectron spectrum (XPS). It counts from the clean face's vacuum level, with the substrate's own lines held where they are on the clean face, as spectra are aligned in practice. A measured spectrum counts from the sample's Fermi level, and so lies several eV lower, so it's the distances between the lines here, the substrate's included, that compare with one. A shift is this line less the other, so that a positive one is a higher binding energy. Its initial-state part is the change in the depth of the shell's Kohn–Sham level without a hole, and its final-state part is the rest, which is negative where the hole is better screened. Satellites, multiplets and vibrations are left out.", "method": "Plane-wave PAW DFT in VASP 6.6.1, in r²SCAN, HSE06 and PBEsol, all on that one structure, with a cutoff of 450 eV, real-space projectors, Gaussian smearing of 0.05 eV, the Γ point, and the Coulomb kernel cut off across the vacuum. The PAW files are O, Zn, In_d, Ga_d, H, Si_GW, C and N_GW. Each energy is the difference of two self-consistent total energies, with and without the hole (ΔSCF). The hole is spherical and has no spin, and the rest of the core is frozen. The runs have no spin. The electron leaves the slab. Our own classical correction turns the thin slab, with a hole in every cell, into a thick solid with one hole. It treats the hole as a charge in a layered dielectric (after Komsa and Pasquarello, Phys. Rev. Lett. 110, 095505, 2013), whose permittivity is the slab's own answer to a field in r²SCAN. With a hole the bands' fillings are held, with few or no empty bands, so VASP's warnings of too few bands and of their order are expected. The energy is minimised until a step gains under 3 meV, or for at most 16 steps (twice, if those still gain over 30), in PBEsol from the ground state's orbitals, and then in each other functional from the last one's. That aims at the state which grows out of the ground state, though where the hole pulls an empty level down, electrons can drift into it. Charges are Bader's, from critic2, and count the hole's own. They're only a rough guide to a shift, since a hole makes its atom's basin swell, and the border between two atoms of one element moves easily. So a species' gain of Bader electrons overstates what the hole draws from the slab, most of all where its atom is bonded to the surface. A bond here is a distance within about 0.4 Å of the sum of two covalent radii.", "scale": "The calculation gives only differences, so each functional is made to match one measured line of each element, which no shift depends on: Si 2p3/2 at 107.1 eV in SiH4 gas (our estimate from the 107.3 eV that Ozaki et al., 2016 give for Si 2p, which we take for the doublet's centre); N 1s at 405.52 eV in NH3 gas (as given by Jana and Herbert, 2023); C 1s at 290.84 eV in CH4 gas (as given by Wang and Chong, 2025); O 1s at 539.9 eV in H2O gas (as given by Ozaki et al., 2016); Ga 2p3/2 at 1116.4 eV from the Fermi level in gallium (as given by the X-Ray Data Booklet), with HSE06 made to match r²SCAN on GaMe3 gas instead; Zn 2p3/2 at 1021.8 eV from the Fermi level in zinc (as given by the X-Ray Data Booklet), with HSE06 made to match r²SCAN on ZnMe2 gas instead; In 3d5/2 at 443.9 eV from the Fermi level in indium (as given by the X-Ray Data Booklet), with HSE06 made to match r²SCAN on InMe3 gas instead. ", "known_errors": "Our lab check was on OH, water and small molecules on oxides, half of them on TiO₂. r²SCAN missed 14 measured shifts between two lines of one element in one sample by 0.30 eV on average, or 11% of their mean size (HSE06 by 0.31 eV and PBEsol by 0.29 eV), and by 1.1 at most, and had the right sign in 14 of the 14 of 0.2 eV or more. It missed 4 distances between lines of unlike elements by 0.34 eV on average, or 0.16% (HSE06 by 0.26 eV and PBEsol by 0.53 eV), and by 0.5 at most. That met our own marks. It had no case like this one, with such a species on this sort of substrate, so these values' errors may be larger. The scale of Ga, Zn and In is set in a metallic crystal, and carries over to other materials less well. On such scales r²SCAN's binding energies of gases were off from measurements by -0.1 to +0.1 eV for Sn, -1.2 to -0.3 eV for Ti, -1.1 to -0.3 eV for Cr, +0.3 to +0.4 eV for Fe and +0.2 to +0.9 eV for Co (at most 0.3%), and no other element was tested. A distance between such a line and another element's has that error too, and shifts between like compounds should be surer. On the molecules by which we chose the PAW files, r²SCAN's shifts differed on average from those of all-electron PySCF, whose whole core relaxes, by 0.18 eV for Si (7%; 6 molecules; 0.11 eV in the final-state part alone), 0.04 eV for N (1%; 8 molecules; 0.02 eV in the final-state part alone), 0.05 eV for C (1%; 10 molecules; 0.03 eV in the final-state part alone), 0.03 eV for O (2%; 8 molecules; 0.05 eV in the final-state part alone), 0.04 eV for Ga (2%; 4 molecules; 0.29 eV in the final-state part alone), 0.14 eV for Zn (6%; 3 molecules; 0.29 eV in the final-state part alone) and 0.04 eV for In (2%; 3 molecules; 0.08 eV in the final-state part alone). In tests on a few insulators and semiconductors, a line moved by 0.03 eV on average and 0.16 at most with the holes twice as far apart, at the same coverage (21 holes, in PBEsol); by 0.03 eV on average and 0.10 at most with a thicker slab (9 holes, in PBEsol); by 0.01 eV on average and 0.08 at most with a finer k-mesh (15 holes, in PBEsol); by 0.03 eV on average and 0.13 at most with a cutoff of 600 eV and exact projectors (9 holes, in r²SCAN). Between our thin slabs of one compound, the distance of the substrate's own lines from each other varies by up to about 0.4 eV (0.7 in SrTiO₃). No shift of a surface species from a free molecule was checked against measurements, and such a one also has the error of the face's vacuum level. The lines are for this coverage, and include the field of the species in the other cells. In three PBEsol tests outside metals, a quarter of the coverage moved a line by 0.14 to 0.37 eV, or 14 to 27% of the species' change to the vacuum level. A line also depends on its structure: bonds 0.02 Å shorter moved one molecule's Hf 4f by 0.22 eV.", "substrate": {"about": "Its own lines are of a hole on one atom near the clean slab's middle, which is only 5 Å under its outermost atoms, moved by their initial-state shifts to the mean of that element's atoms there.", "binding_energy_eV": {"In 3d5/2": {"r²SCAN": 450.38, "HSE06": 450.5, "PBEsol": 450.19}, "Ga 2p3/2": {"r²SCAN": 1123.01, "HSE06": 1123.15, "PBEsol": 1122.76}, "Zn 2p3/2": {"r²SCAN": 1027.16, "HSE06": 1027.3, "PBEsol": 1027.0}, "O 1s": {"r²SCAN": 536.04, "HSE06": 536.05, "PBEsol": 536.09}}, "standard_deviation_of_those_atoms'_levels_in_r²SCAN_eV": {"In": 0.25, "Ga": 0.2, "Zn": 0.23, "O": 0.27}, "electronic_permittivity_in_the_slab's_middle_in_r²SCAN": 4.1, "change_of_the_vacuum_level_from_the_clean_face's_in_r²SCAN_eV": -1.22}, "lines": [{"line": "Si 2p3/2", "atom": "Si1", "which_is": "Si in SiH(NMe2)3, bonded to H and 3 N, and to O of the surface", "atoms_like_it_with_itself": 1, "bond_lengths_ang": {"H": [1.52], "N": [1.73, 1.95, 1.98], "surface O": [1.7]}, "height_over_the_clean_face's_outermost_heavy_atom_ang": 0.9, "binding_energy_eV": {"r²SCAN": 107.0, "HSE06": 107.13, "PBEsol": 106.82}, "shifts": [{"from": "free SiH(NMe2)3's Si bonded to H and 3 N", "eV": {"r²SCAN": 0.84, "HSE06": 0.92, "PBEsol": 0.73}, "initial-state_part_in_r²SCAN_eV": 2.04, "final-state_part_in_r²SCAN_eV": -1.2}], "in_r²SCAN": {"bader_charge_without_and_with_the_hole_e": [2.97, 2.64], "species'_gain_of_bader_electrons_with_the_hole": 0.29, "correction_for_the_hole's_images_already_included_eV": 3.04}}, {"line": "N 1s", "atom": "N2", "which_is": "N in SiH(NMe2)3, bonded to 2 C and Si, and to Ga of the surface", "atoms_like_it_with_itself": 2, "bond_lengths_ang": {"C": [1.47, 1.49], "Si": [1.95], "surface Ga": [1.97]}, "height_over_the_clean_face's_outermost_heavy_atom_ang": -0.1, "binding_energy_eV": {"r²SCAN": 405.04, "HSE06": 405.17, "PBEsol": 405.1}, "shifts": [{"from": "free SiH(NMe2)3's N bonded to 2 C and Si", "eV": {"r²SCAN": 1.29, "HSE06": 1.37, "PBEsol": 1.18}, "initial-state_part_in_r²SCAN_eV": 2.8, "final-state_part_in_r²SCAN_eV": -1.51}], "in_r²SCAN": {"bader_charge_without_and_with_the_hole_e": [-1.4, -1.27], "species'_gain_of_bader_electrons_with_the_hole": 0.25, "range_of_the_like_atoms'_initial-state_shifts_from_this_one_eV": [0.0, 0.16], "correction_for_the_hole's_images_already_included_eV": 2.9}}, {"line": "C 1s", "atom": "C3", "which_is": "C in SiH(NMe2)3, bonded to 3 H and N", "atoms_like_it_with_itself": 6, "bond_lengths_ang": {"H": [1.09, 1.09, 1.09], "N": [1.47]}, "height_over_the_clean_face's_outermost_heavy_atom_ang": 0.3, "binding_energy_eV": {"r²SCAN": 291.4, "HSE06": 291.48, "PBEsol": 291.28}, "shifts": [{"from": "free SiH(NMe2)3's C bonded to 3 H and N", "eV": {"r²SCAN": 0.27, "HSE06": 0.34, "PBEsol": 0.17}, "initial-state_part_in_r²SCAN_eV": 1.47, "final-state_part_in_r²SCAN_eV": -1.2}], "in_r²SCAN": {"bader_charge_without_and_with_the_hole_e": [0.3, -0.8], "species'_gain_of_bader_electrons_with_the_hole": 0.15, "range_of_the_like_atoms'_initial-state_shifts_from_this_one_eV": [-0.35, 0.34], "correction_for_the_hole's_images_already_included_eV": 2.92}}, {"line": "N 1s", "atom": "N4", "which_is": "N in SiH(NMe2)3, bonded to 2 C and Si", "atoms_like_it_with_itself": 1, "bond_lengths_ang": {"C": [1.45, 1.45], "Si": [1.73]}, "height_over_the_clean_face's_outermost_heavy_atom_ang": 2.0, "binding_energy_eV": {"r²SCAN": 404.13, "HSE06": 404.22, "PBEsol": 404.22}, "shifts": [{"from": "free SiH(NMe2)3's N bonded to 2 C and Si", "eV": {"r²SCAN": 0.4, "HSE06": 0.45, "PBEsol": 0.33}, "initial-state_part_in_r²SCAN_eV": 1.42, "final-state_part_in_r²SCAN_eV": -1.02}], "in_r²SCAN": {"bader_charge_without_and_with_the_hole_e": [-1.51, -1.32], "species'_gain_of_bader_electrons_with_the_hole": 0.14, "correction_for_the_hole's_images_already_included_eV": 3.18}}, {"line": "O 1s", "atom": "O5", "which_is": "surface O bonded to Zn and Ga, and to Si of the species", "atoms_like_it_with_itself": 1, "bond_lengths_ang": {"Zn": [2.0], "Ga": [2.22], "species Si": [1.7]}, "height_over_the_clean_face's_outermost_heavy_atom_ang": -0.5, "binding_energy_eV": {"r²SCAN": 535.88, "HSE06": 535.86, "PBEsol": 535.98}, "shifts": [{"from": "the substrate's own line", "eV": {"r²SCAN": -0.16, "HSE06": -0.18, "PBEsol": -0.11}, "initial-state_part_in_r²SCAN_eV": -0.57, "final-state_part_in_r²SCAN_eV": 0.41}], "in_r²SCAN": {"bader_charge_without_and_with_the_hole_e": [-1.48, -0.9], "correction_for_the_hole's_images_already_included_eV": 2.87}}, {"line": "Ga 2p3/2", "atom": "Ga6", "which_is": "surface Ga bonded to 3 O, and to N of the species", "atoms_like_it_with_itself": 1, "bond_lengths_ang": {"O": [1.78, 1.85, 1.97], "species N": [1.94]}, "height_over_the_clean_face's_outermost_heavy_atom_ang": -1.1, "binding_energy_eV": {"r²SCAN": 1123.58, "HSE06": 1123.71, "PBEsol": 1123.33}, "shifts": [{"from": "the substrate's own line", "eV": {"r²SCAN": 0.57, "HSE06": 0.56, "PBEsol": 0.57}, "initial-state_part_in_r²SCAN_eV": 0.39, "final-state_part_in_r²SCAN_eV": 0.18}], "in_r²SCAN": {"bader_charge_without_and_with_the_hole_e": [1.87, 2.23], "correction_for_the_hole's_images_already_included_eV": 2.8}}, {"line": "Zn 2p3/2", "atom": "Zn7", "which_is": "surface Zn bonded to 4 O", "atoms_like_it_with_itself": 1, "bond_lengths_ang": {"O": [1.94, 1.95, 2.0, 2.06]}, "height_over_the_clean_face's_outermost_heavy_atom_ang": -1.6, "binding_energy_eV": {"r²SCAN": 1027.3, "HSE06": 1027.44, "PBEsol": 1027.14}, "shifts": [{"from": "the substrate's own line", "eV": {"r²SCAN": 0.14, "HSE06": 0.14, "PBEsol": 0.15}, "initial-state_part_in_r²SCAN_eV": 0.02, "final-state_part_in_r²SCAN_eV": 0.12}], "in_r²SCAN": {"bader_charge_without_and_with_the_hole_e": [1.32, 1.9], "correction_for_the_hole's_images_already_included_eV": 2.73}}, {"line": "Ga 2p3/2", "atom": "Ga8", "which_is": "surface Ga bonded to 4 O, and to N of the species", "atoms_like_it_with_itself": 1, "bond_lengths_ang": {"O": [1.81, 1.89, 1.9, 2.22], "species N": [1.97]}, "height_over_the_clean_face's_outermost_heavy_atom_ang": -1.9, "binding_energy_eV": {"r²SCAN": 1122.95, "HSE06": 1123.07, "PBEsol": 1122.7}, "shifts": [{"from": "the substrate's own line", "eV": {"r²SCAN": -0.06, "HSE06": -0.08, "PBEsol": -0.06}, "initial-state_part_in_r²SCAN_eV": -0.15, "final-state_part_in_r²SCAN_eV": 0.09}], "in_r²SCAN": {"bader_charge_without_and_with_the_hole_e": [1.84, 2.21], "correction_for_the_hole's_images_already_included_eV": 2.74}}], "agreement_of_the_functionals": {"shifts_whose_sign_they_agree_on": 7, "shifts_whose_sign_they_disagree_on": 0, "other_shifts_within_0.1_eV_of_zero_in_one_or_more": 1, "their_mean_span": "0.10 eV, or 21% of the shifts' mean size"}, "clean_face's_top_atoms'_binding_energies_in_r²SCAN_eV": ["Ga bonded to 4 O, 2.5 Å deep: 1122.68", "Ga bonded to 4 O, 1.2 Å deep: 1123.17", "Zn bonded to 3 O, 3.0 Å deep: 1027.48", "Zn bonded to 3 O, 1.9 Å deep: 1028.13", "O bonded to Ga and In, 0.0 Å deep: 535.19", "O bonded to 2 Ga and Zn, 3.1 Å deep: 536.43", "O bonded to Zn and 2 Ga, 0.9 Å deep: 537.14", "O bonded to Ga, Zn and In, 2.0 Å deep: 536.06", "O bonded to Ga, Zn and In, 2.1 Å deep: 536.50", "O bonded to 3 Ga, 2.8 Å deep: 535.98", "O bonded to 3 Ga, 1.5 Å deep: 537.15", "O bonded to 2 Ga, 0.4 Å deep: 535.70"], "structure": {"about": "In Å, with z along the outward normal. The atoms with lines are numbered, and the rest of the species and the slab's nearest atoms follow.", "cell_ang": [[10.829, 0.0, 0.0], [0.318, 10.751, 0.0], [0.0, 0.0, 26.0]], "atoms": ["Si1 0.00 0.00 0.00", "N2 -1.56 0.55 -1.03", "C3 -2.84 -0.06 -0.66", "N4 0.95 1.02 1.03", "O5 0.92 0.23 -1.41", "Ga6 0.99 -2.14 -2.02", "Zn7 1.60 1.77 -2.49", "Ga8 -0.80 0.19 -2.82", "H -0.93 -0.36 1.15", "C -1.68 2.02 -0.83", "H -2.97 -0.02 0.43", "H -2.89 -1.10 -0.97", "H -3.67 0.46 -1.14", "H -0.74 2.53 -1.08", "H -1.92 2.23 0.22", "H -2.47 2.44 -1.46", "C -0.94 -2.79 -0.06", "N 0.26 -1.94 -0.24", "C 1.26 -2.33 0.79", "H -1.60 -2.72 -0.93", "H -1.49 -2.49 0.83", "H -0.64 -3.84 0.04", "H 0.83 -2.16 1.79", "H 2.16 -1.72 0.68", "H 1.53 -3.38 0.69", "C 0.53 1.42 2.36", "C 2.17 1.72 0.64", "H -0.38 0.90 2.64", "H 0.35 2.50 2.41", "H 1.30 1.18 3.10", "H 2.87 1.74 1.48", "H 2.67 1.20 -0.18", "H 2.00 2.77 0.35", "O 0.11 -1.37 -3.36", "O -0.05 1.68 -3.54", "O 2.84 -2.20 -1.88", "O -2.04 -0.39 -4.13", "O 1.95 3.65 -2.80", "O 1.14 -4.07 -2.37", "O 2.96 0.57 -3.47", "O 5.62 -0.21 -2.60", "Ga 3.02 -4.03 -2.13", "Ga -0.78 -1.45 -5.10", "O -3.82 -5.70 -1.80", "Zn -3.91 -0.40 -4.01", "O -1.23 -6.07 -3.30", "O 3.64 -5.13 -0.87", "Ga 2.36 0.34 -5.21", "O -3.43 -7.28 -4.39", "Zn 3.94 -0.93 -2.56", "Ga -3.06 -5.70 -3.42", "Zn 4.89 1.43 -3.29", "In 3.17 3.79 -4.60", "O 2.48 2.10 -5.75", "In -1.02 3.04 -4.71", "Ga 0.53 -5.64 -3.15", "O 4.77 3.27 -3.26"]}, "run_times": ["the ground state of a slab in VASP, in PBEsol and then r²SCAN and then HSE06, with its answer to a field (122 atoms): 1,956 s on 16 vCPUs (AMD EPYC).", "a core hole of a slab in VASP, in PBEsol and then r²SCAN and then HSE06, 8 runs (122 atoms): 809 to 1,667 s each on 16 vCPUs (AMD EPYC)."]}